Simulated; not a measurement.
{"formula": "Ti4O3F9", "space_group": "C2", "property": "band gap and magnetic moments under pressure", "method": {"name": "r²SCAN+U (U = 1.4 eV on Ti), from cells of slightly less and more volume with the shape and atoms relaxed, at 0 K", "program": "dft", "known_error": "In our tests of r²SCAN on nine mostly stiff crystals without moments, the gap's dE/d ln V was on average 1.0 eV from the measured one and its dE/dP 7 meV per GPa, though a soft crystal's error per GPa can be many times that, and those tests say nothing of a magnet's slopes."}, "notes": ["The remaining notes are on the crystal's structure and ground state.", "In our tests on five chlorides and bromides, the gap in r²SCAN with a U was up to 1.5 eV too narrow. We have tested no fluoride, whose gap may be several eV too narrow.", "r²SCAN+U can choose the wrong magnetic order, or give one to a crystal that really has none.", "A U can give moments to a compound with one d electron that really has none, as it does the metal SrVO₃, and VO₂, whose ions really pair."], "caution": "Some of these results are doubtful; see the notes after them.", "structure": {"cell": {"a": 9.182, "b": 5.339, "c": 9.423, "beta": 109.46}, "sites": [["Ti", "4c", 0.1097, 0, 0.8804], ["Ti", "4c", 0.1213, 0.4674, 0.3635], ["O", "2a", 0, 0.924, 0], ["O", "4c", 0.0361, 0.2154, 0.2555], ["F", "2b", 0, 0.4487, 0.5], ["F", "4c", 0.0364, 0.7085, 0.7472], ["F", "4c", 0.2868, 0.7823, 0.998], ["F", "4c", 0.2163, 0.794, 0.4926], ["F", "4c", 0.2519, 1.0655, 0.7492]], "relaxed_in": "r²SCAN+U (U = 1.4 eV on Ti)", "starting_structure": "a guess, made by putting other elements into another crystal's structure, and relaxing or resizing it with learned potentials"}, "values": {"gap_slope_with_pressure_meV_per_GPa": 71.5, "gap_slope_with_log_volume_eV": -1.28, "least_direct_gap_slope_with_log_volume_eV": -0.75, "log_moment_slope_with_log_volume": -0.09, "hydrostatic_bulk_modulus_GPa": 17.9}, "ground_state": {"method": "r²SCAN+U", "program": "dft", "energy_above_hull_meV_per_atom": 16, "band_gap_eV": 0.3, "magnetic_order": "ferromagnetic", "kind_of_order_is_decided_in_this_method": false}, "notes_on_the_results": {"notes": ["With 1% less and more volume (steps of 0.01 in ln V), and the shape and atoms relaxed, in the same magnetic order, the pressure changes by +0.19 and −0.17 GPa, which is a bulk modulus of 17.9 GPa. Each 1% of volume changes a by 0.51%, b by 0.51% and c by 0.04%, and the angles too.", "The r²SCAN+U gap changes by +13 meV when squeezed and by −13 meV when stretched, so dE/d ln V is −1.28 eV and dE/dP is 71.5 meV per GPa.", "The least direct gap changes by +8 meV when squeezed and by −8 meV when stretched, so its dE/d ln V is −0.75 eV and its dE/dP is 42.1 meV per GPa.", "The integral of the spin density's size, which is 0.09 μB per atom, changes by +0.07% when squeezed and by −0.10% when stretched, so d ln m/d ln V is −0.09. The net moment doesn't change.", "Its elastic constants didn't settle whether the structure is mechanically stable, and these results are for it with its symmetry kept.", "A slope of under 1 eV in the volume is within the method's error, so even its sign is unsure.", "The remaining notes are on the crystal's structure and ground state.", "The crystal's relaxation moved far from the starting structure.", "The magnetic order is undecided, since the lowest states are too close to rank with confidence.", "The gap depends on the order: in r²SCAN+U and on the same k-points, another state, with opposed spins and no net moment, has a gap that is 0.33 eV wider."]}, "run_times": {"this_property": ["r²SCAN+U relaxation in a fixed cell, 7 runs (16 atoms, 192 k-points, spin-polarised): from 24 s (1 step) to 1.8 min (6 steps) on 16 vCPUs (AMD EPYC), summing to 7.5 min.", "r²SCAN+U single point with band energies, 3 runs (16 atoms, 192 k-points, bands at 161 k-points, spin-polarised): 41 to 51 s each on 16 vCPUs (AMD EPYC), summing to 2.2 min.", "Together these used 2.6 vCPU-hours."]}}